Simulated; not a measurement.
{"formula": "Ir4Ga8B", "space_group": "I4_1/acd", "property": "relaxed structure and formation energy", "method": {"name": "r²SCAN", "program": "our DFT code", "known_error": "On alloys and other crystals with few anions or none in our tests, it missed measured formation enthalpies by 0.05 eV per atom and volumes by 1.5% on average. Its competing phases and elements may have used any of our builds. Put on one zero, their energies agreed within 0.13 meV per atom in nine of ten, but about one magnetic run in fifty ended in another state."}, "notes": ["A learned potential took the relaxation's first steps, and DFT finished it. No distortion of lower symmetry was looked for, except any that an order of spins or orbitals brings, so the crystal may be unstable against one.", "The values with spin–orbit coupling rest on a further run, with no atom moved. All the others leave it out. In our tests on six compounds, our DFT code and VASP differed by 0.01 eV per atom on average in the coupling's effect on the formation energy.", "The hull is built from a list of measured and predicted phases of these elements, in the same method. Most of those were relaxed by a learned potential and then loosely by DFT, which in a few left the potential's cell as it was.", "In our tests the cohesive energies of 22 transition metals missed by 0.4 eV per atom on average, and a compound carries its elements' errors in proportion.", "The states at the Fermi level are averaged over about 0.1 eV.", "A label such as Ir1 counts that element's sites, in the structure's order.", "Our list of phases has no other structure of this formula, so none was compared."], "values": {"formation_energy_eV_per_atom": -0.5, "energy_above_hull_meV_per_atom": 0, "cohesive_energy_eV_per_atom": 4.92, "band_gap_eV": 0.0, "states_at_fermi_level_per_eV_per_atom": 0.29, "unenhanced_sommerfeld_coefficient_mJ_per_K2_per_mol_of_atoms": 0.69, "density_g_per_cm3": 11.57, "volume_Å3_per_atom": 14.76, "magnetic_order": "none", "formation_energy_with_spin_orbit_eV_per_atom": -0.487, "band_gap_with_spin_orbit_eV": 0.0, "states_at_fermi_level_with_spin_orbit_per_eV_per_atom": 0.29, "dimensions_of_bonding": 3, "is_polar": false, "nearest_neighbours_Å": {"Ir–B": 2.13, "Ir–Ga": 2.58}, "neighbours": {"Ir1": "1 B at 2.16 Å, 8 Ga (2 at 2.58, 4 at 2.61 and 2 at 2.62 Å) and 2 Ir at 3.03 Å", "Ir2": "1 B at 2.13 Å, 8 Ga (2 at 2.60, 2 at 2.63 and 4 at 2.64 Å) and 2 Ir at 3.03 Å", "Ga1": "4 Ir at 2.60 to 2.63 Å, 5 Ga at 2.67 to 2.72 Å and 1 B at 2.82 Å", "Ga2": "4 Ir (1 at 2.58, 1 at 2.61 and 2 at 2.64 Å), 5 Ga at 2.68 to 2.79 Å and 1 B at 2.85 Å", "B": "4 Ir (2 at 2.13 and 2 at 2.16 Å) and 8 Ga (4 at 2.82 and 4 at 2.85 Å)"}, "lowest_mixture_of_other_formulas": [{"formula": "IrGa2", "space_group": "Cmcm", "share_of_atoms": 0.923, "formation_energy_eV_per_atom": -0.499, "structure_is_from": "the Materials Project"}, {"formula": "B", "share_of_atoms": 0.077}], "energy_above_that_mixture_meV_per_atom": -39}, "measured": ["Measured at an unlisted temperature: a = 8.537 Å and c = 21.057 Å (Klünter and Jung, Zeitschrift für anorganische und allgemeine Chemie, 1995; COD 1511163). The relaxed volume is 0.1% larger. In the measured cell, the relaxed fractional coordinates put every atom within 0.02 Å of its measured place.", "Measured: volume 14.76 Å³/atom (diffraction)."], "structure": {"origin_choice": 2, "cell": {"a": 8.532, "c": 21.094}, "sites": [["Ir", "16d", 0, 0.25, 0.0228], ["Ir", "16f", 0.1763, 0.4263, 0.125], ["Ga", "32g", 0.0614, 0.035, 0.3117], ["Ga", "32g", 0.0638, 0.0346, 0.4406], ["B", "8b", 0, 0.25, 0.125]], "relaxed_in": "r²SCAN", "before_relaxation": {"source": "a measured one from the Crystallography Open Database", "space_group": "I4_1/acd", "origin_choice": 2, "cell": {"a": 8.537, "c": 21.057}, "sites": [["Ir", "16d", 0, 0.25, 0.023], ["Ir", "16f", 0.1763, 0.4263, 0.125], ["Ga", "32g", 0.0614, 0.0357, 0.3119], ["Ga", "32g", 0.0649, 0.0338, 0.4412], ["B", "8b", 0, 0.25, 0.125]]}}, "notes_on_the_results": {"notes": ["The formation energy is relative to fcc Ir, α-Ga and α-rhombohedral B.", "The relaxed crystal is itself among the listed phases, one from the Materials Project, and the Materials Project or the COD lists a sample in its space group.", "No lower state came from starting with parallel spins.", "Its Fermi level lies about 0.7 eV below a gap of about 0.5 eV, with 4 holes between them for every 52 atoms."]}, "run_times": {"relaxation_and_ground_state": ["The learned potential PET-MAD, first guess at the structure, which DFT may not use (52 atoms): 15 s on 4 vCPUs (AMD EPYC).", "Our DFT code, r²SCAN single point, 5 runs (52 atoms): from 16 s (75 k-points, light settings) to 33 s (75 k-points, spin-polarised, light settings) on 16 vCPUs (AMD EPYC), summing to 2.0 min.", "Our DFT code, r²SCAN relaxation (52 atoms, 75 k-points, 5 steps): 24 s on 16 vCPUs (AMD EPYC).", "Our DFT code, r²SCAN single point with band energies (52 atoms, 75 k-points, bands at 34 k-points): 44 s on 16 vCPUs (AMD EPYC).", "Our DFT code, r²SCAN single point with density of states (52 atoms, 32 k-points, 256-point k-mesh for the density of states): 29 s on 16 vCPUs (AMD EPYC).", "Our DFT code, r²SCAN+SOC single point with density of states (52 atoms, 32 k-points, 256-point k-mesh for the density of states): 3.2 min on 16 vCPUs (AMD EPYC).", "Together these used 1.9 vCPU-hours."]}}